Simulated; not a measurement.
{"series": "The ions of WFₙCl3, in the gas", "what_changes": "the number of F ligands, n", "about": "These values are gathered from the members' own records, and the series may have further members that aren't given here. A pair of members is compared in the methods that have both. The methods disagree on it if two put it in opposite orders, each by more than any stated margin, and it's otherwise too close to tell if one is within that margin. Signs are counted likewise. A percentage is null where the mean size is within the margin. Agreement between methods doesn't show that they're right.", "quantities": [{"quantity": "the vertical ionisation energy, in eV", "methods_and_checks": ["Single points in PySCF, in a triple-zeta basis with diffuse functions (quadruple zeta for CCSD(T)), on ωB97X-D3(BJ) structures, with a shared spin–orbit shift and, unless the value is vertical, zero-point energy. A member may never have been made. The check that follows covers only the members that are marked as within it. On 24 measured vertical ionisation energies of transition metals' compounds (d⁰ and d¹⁰ halides and oxides, metallocenes and two carbonyls), ωB97M-V is off by a mean of 0.22 eV (2.3%), which passes the limit of 5% that was set beforehand, as do its trends."], "members": [{"member": "WCl3", "ωB97M-V": 8.54, "PBE0-D3(BJ)": 8.47, "r²SCAN-D4": 8.28, "B2GP-PLYP-D3(BJ)": 8.34, "CCSD(T)": 8.43}, {"member": "WFCl3", "ωB97M-V": 8.62, "PBE0-D3(BJ)": 8.49, "r²SCAN-D4": 8.28, "B2GP-PLYP-D3(BJ)": 8.33, "CCSD(T)": 8.44}, {"member": "WF2Cl3", "ωB97M-V": 9.38, "PBE0-D3(BJ)": 9.1, "r²SCAN-D4": 8.79, "B2GP-PLYP-D3(BJ)": 8.92, "CCSD(T)": 9.1}, {"member": "WF3Cl3", "ωB97M-V": 11.82, "PBE0-D3(BJ)": 11.51, "r²SCAN-D4": 11.28, "B2GP-PLYP-D3(BJ)": 11.7, "CCSD(T)": 11.74}], "agreement": {"margin": 0.05, "all methods": {"on_each_member's_sign": {"agree": 4, "disagree": 0}, "on_each_pair's_order": {"agree": 5, "disagree": 0, "too_close_to_tell": 1}}, "PBE0-D3(BJ) against ωB97M-V": {"on_each_member's_sign": {"agree": 4, "disagree": 0}, "on_each_pair's_order": {"agree": 5, "disagree": 0, "too_close_to_tell": 1}, "mean_difference": -0.197, "mean_absolute_difference_as_percent_of_the_mean_size": 2.1, "mean_absolute_difference_in_changes_between_members_as_percent_of_their_mean_size": 8.2}, "r²SCAN-D4 against ωB97M-V": {"on_each_member's_sign": {"agree": 4, "disagree": 0}, "on_each_pair's_order": {"agree": 5, "disagree": 0, "too_close_to_tell": 1}, "mean_difference": -0.433, "mean_absolute_difference_as_percent_of_the_mean_size": 4.5, "mean_absolute_difference_in_changes_between_members_as_percent_of_their_mean_size": 11.2}, "B2GP-PLYP-D3(BJ) against ωB97M-V": {"on_each_member's_sign": {"agree": 4, "disagree": 0}, "on_each_pair's_order": {"agree": 5, "disagree": 0, "too_close_to_tell": 1}, "mean_difference": -0.268, "mean_absolute_difference_as_percent_of_the_mean_size": 2.8, "mean_absolute_difference_in_changes_between_members_as_percent_of_their_mean_size": 10.5}, "CCSD(T) against ωB97M-V": {"on_each_member's_sign": {"agree": 4, "disagree": 0}, "on_each_pair's_order": {"agree": 5, "disagree": 0, "too_close_to_tell": 1}, "mean_difference": -0.163, "mean_absolute_difference_as_percent_of_the_mean_size": 1.7, "mean_absolute_difference_in_changes_between_members_as_percent_of_their_mean_size": 6.3}}}, {"quantity": "the adiabatic ionisation energy, in eV", "methods_and_checks": ["Single points in PySCF, in a triple-zeta basis with diffuse functions (quadruple zeta for CCSD(T)), on ωB97X-D3(BJ) structures, with a shared spin–orbit shift and, unless the value is vertical, zero-point energy. A member may never have been made. Each ion has the lowest form that any start reached. Other isomers weren't searched for, and may lie lower. The check that follows covers only the members that are marked as within it. On 23 measured adiabatic ionisation energies of transition metals' compounds (small oxides, carbonyls, Cp compounds and three monofluorides), ωB97M-V is off by a mean of 0.22 eV (2.9%), which passes the limit of 5% that was set beforehand, as do its trends."], "members": [{"member": "WCl3", "note": "The singlet of WCl3⁺ lies too close to its triplet to be sure of its spin.", "ωB97M-V": 8.31, "PBE0-D3(BJ)": 8.22, "r²SCAN-D4": 8.07, "B2GP-PLYP-D3(BJ)": 8.13, "CCSD(T)": 8.25}, {"member": "WFCl3", "ωB97M-V": 8.32, "PBE0-D3(BJ)": 8.17, "r²SCAN-D4": 8.01, "B2GP-PLYP-D3(BJ)": 8.08, "CCSD(T)": 8.21}, {"member": "WF2Cl3", "ωB97M-V": 8.81, "PBE0-D3(BJ)": 8.61, "r²SCAN-D4": 8.36, "B2GP-PLYP-D3(BJ)": 8.5, "CCSD(T)": 8.68}, {"member": "WF3Cl3", "ωB97M-V": 10.78, "PBE0-D3(BJ)": 10.68, "r²SCAN-D4": 10.66, "B2GP-PLYP-D3(BJ)": 10.8, "CCSD(T)": 10.85}], "agreement": {"margin": 0.05, "all methods": {"on_each_member's_sign": {"agree": 4, "disagree": 0}, "on_each_pair's_order": {"agree": 5, "disagree": 0, "too_close_to_tell": 1}}, "PBE0-D3(BJ) against ωB97M-V": {"on_each_member's_sign": {"agree": 4, "disagree": 0}, "on_each_pair's_order": {"agree": 5, "disagree": 0, "too_close_to_tell": 1}, "mean_difference": -0.135, "mean_absolute_difference_as_percent_of_the_mean_size": 1.5, "mean_absolute_difference_in_changes_between_members_as_percent_of_their_mean_size": 4.8}, "r²SCAN-D4 against ωB97M-V": {"on_each_member's_sign": {"agree": 4, "disagree": 0}, "on_each_pair's_order": {"agree": 5, "disagree": 0, "too_close_to_tell": 1}, "mean_difference": -0.28, "mean_absolute_difference_as_percent_of_the_mean_size": 3.1, "mean_absolute_difference_in_changes_between_members_as_percent_of_their_mean_size": 13.4}, "B2GP-PLYP-D3(BJ) against ωB97M-V": {"on_each_member's_sign": {"agree": 4, "disagree": 0}, "on_each_pair's_order": {"agree": 5, "disagree": 0, "too_close_to_tell": 1}, "mean_difference": -0.177, "mean_absolute_difference_as_percent_of_the_mean_size": 2.1, "mean_absolute_difference_in_changes_between_members_as_percent_of_their_mean_size": 13.3}, "CCSD(T) against ωB97M-V": {"on_each_member's_sign": {"agree": 4, "disagree": 0}, "on_each_pair's_order": {"agree": 5, "disagree": 0, "too_close_to_tell": 1}, "mean_difference": -0.0575, "mean_absolute_difference_as_percent_of_the_mean_size": 1.0, "mean_absolute_difference_in_changes_between_members_as_percent_of_their_mean_size": 8.2}}}, {"quantity": "the adiabatic electron affinity, in eV", "methods_and_checks": ["Single points in PySCF, in a triple-zeta basis with diffuse functions (quadruple zeta for CCSD(T)), on ωB97X-D3(BJ) structures, with a shared spin–orbit shift and, unless the value is vertical, zero-point energy. A member may never have been made. Each ion has the lowest form that any start reached. Other isomers weren't searched for, and may lie lower. The check that follows covers only the members that are marked as within it. On 36 measured adiabatic electron affinities of transition metals' compounds (mostly oxides and carbonyls, with only two halides), ωB97M-V is off by a mean of 0.20 eV (9.8%), which passes the limit of 12% that was set beforehand, as do its trends."], "members": [{"member": "WCl3", "ωB97M-V": 1.84, "PBE0-D3(BJ)": 1.79, "r²SCAN-D4": 1.73, "B2GP-PLYP-D3(BJ)": 1.74, "CCSD(T)": 1.85}, {"member": "WFCl3", "ωB97M-V": 2.31, "PBE0-D3(BJ)": 2.19, "r²SCAN-D4": 2.09, "B2GP-PLYP-D3(BJ)": 2.17, "CCSD(T)": 2.34}, {"member": "WF2Cl3", "ωB97M-V": 3.2, "PBE0-D3(BJ)": 2.96, "r²SCAN-D4": 2.75, "B2GP-PLYP-D3(BJ)": 2.98, "CCSD(T)": 3.13}, {"member": "WF3Cl3", "ωB97M-V": 4.17, "PBE0-D3(BJ)": 3.83, "r²SCAN-D4": 3.55, "B2GP-PLYP-D3(BJ)": 3.82, "CCSD(T)": 4.03}], "agreement": {"margin": 0.05, "all methods": {"on_each_member's_sign": {"agree": 4, "disagree": 0}, "on_each_pair's_order": {"agree": 6, "disagree": 0}}, "PBE0-D3(BJ) against ωB97M-V": {"on_each_member's_sign": {"agree": 4, "disagree": 0}, "on_each_pair's_order": {"agree": 6, "disagree": 0}, "mean_difference": -0.188, "mean_absolute_difference_as_percent_of_the_mean_size": 6.5, "mean_absolute_difference_in_changes_between_members_as_percent_of_their_mean_size": 12.6}, "r²SCAN-D4 against ωB97M-V": {"on_each_member's_sign": {"agree": 4, "disagree": 0}, "on_each_pair's_order": {"agree": 6, "disagree": 0}, "mean_difference": -0.35, "mean_absolute_difference_as_percent_of_the_mean_size": 12.2, "mean_absolute_difference_in_changes_between_members_as_percent_of_their_mean_size": 22.3}, "B2GP-PLYP-D3(BJ) against ωB97M-V": {"on_each_member's_sign": {"agree": 4, "disagree": 0}, "on_each_pair's_order": {"agree": 6, "disagree": 0}, "mean_difference": -0.203, "mean_absolute_difference_as_percent_of_the_mean_size": 7.0, "mean_absolute_difference_in_changes_between_members_as_percent_of_their_mean_size": 10.5}, "CCSD(T) against ωB97M-V": {"on_each_member's_sign": {"agree": 4, "disagree": 0}, "on_each_pair's_order": {"agree": 6, "disagree": 0}, "mean_difference": -0.0425, "mean_absolute_difference_as_percent_of_the_mean_size": 2.2, "mean_absolute_difference_in_changes_between_members_as_percent_of_their_mean_size": 7.5}}}, {"quantity": "the peak of the total cross section for ionisation by electrons, in Å²", "methods_and_checks": ["The binary-encounter-Bethe (BEB) model, on PySCF's Hartree–Fock orbitals with its threshold moved to DFT's ionisation energy, or on G₀W₀'s levels from ωB97X-D3(BJ). Both have core potentials beyond Ne. On 1 measured peak cross section of a transition metal's compound, BEB on Hartree–Fock's levels is off by 0.30 Å² (2.0%), but that is too few to judge."], "members": [{"member": "WCl3", "BEB on Hartree–Fock's levels": 13.7, "BEB on G₀W₀'s levels": 15.6}, {"member": "WFCl3", "BEB on Hartree–Fock's levels": 13.8, "BEB on G₀W₀'s levels": 16.0}, {"member": "WF2Cl3", "BEB on Hartree–Fock's levels": 13.9, "BEB on G₀W₀'s levels": 16.5}, {"member": "WF3Cl3", "BEB on Hartree–Fock's levels": 14.1, "BEB on G₀W₀'s levels": 17.0}], "agreement": {"BEB on G₀W₀'s levels against BEB on Hartree–Fock's levels": {"on_each_member's_sign": {"agree": 4, "disagree": 0}, "on_each_pair's_order": {"agree": 6, "disagree": 0}, "mean_difference": 2.4, "mean_absolute_difference_as_percent_of_the_mean_size": 17.3, "mean_absolute_difference_in_changes_between_members_as_percent_of_their_mean_size": 261.5}}}, {"quantity": "the mean static electronic polarisability, in Å³", "methods_and_checks": ["ωB97M-V without its VV10 term, in PySCF, with all electrons in x2c-TZVPPall and diffuse functions. The polarisability is the electronic part alone, from the dipole in small static fields. The check that follows covers only the members that are marked as within it. On 16 measured polarisabilities (of hydrides, halides, three metallocenes and OsO4), ωB97M-V is off by a mean of 0.31 Å³ (3.6%), which passes the limit of 6% that was set beforehand, as do its trends."], "members": [{"member": "WCl3", "ωB97M-V": 12.3}, {"member": "WFCl3", "ωB97M-V": 12.7}, {"member": "WF2Cl3", "ωB97M-V": 13.2}, {"member": "WF3Cl3", "ωB97M-V": 14.1}]}]}